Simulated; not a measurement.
{"formula": "Mn3Ni2RhAs3", "space_group": "Amm2", "property": "plasma frequency and Fermi velocity", "method": {"name": "r²SCAN", "program": "The DFT code and BoltzTraP2 26.3.1", "known_error": "In our tests on 28 metals, its plasma frequencies missed the measured ones by 13% in the median and were mostly too high, most of all in the magnets Fe and FeSn, at 1.7 and 2.6 times the measured."}, "notes": ["BoltzTraP2 interpolated the bands from 345 irreducible k-points. The sums over the Fermi surface are at 300 K, without spin–orbit coupling. The plasma frequency is Drude's, unscreened. All electrons are taken to have one mean free path λ, which isn't calculated. Correlations that make electrons heavier are left out.", "These are the figures of the magnetic order that is given, and can change much with that order.", "The remaining notes are on the crystal's structure and ground state.", "r²SCAN can give a metal moments that are too large, or that the real one lacks, and can choose the wrong order.", "r²SCAN's large moments on Mn made several metals' volumes over 5% too large in our tests."], "caution": "The crystal's structure or ground state is in some doubt; see the notes after the results.", "structure": {"cell": {"a": 3.728, "b": 10.681, "c": 6.378}, "sites": [["Mn", "2a", 0, 0, 0], ["Mn", "4d", 0, 0.2022, 0.3719], ["Ni", "4e", 0.5, 0.1256, 0.7099], ["Rh", "2b", 0.5, 0, 0.3348], ["As", "2a", 0, 0, 0.601], ["As", "4e", 0.5, 0.1693, 0.0709]], "relaxed_in": "r²SCAN", "starting_structure": "a calculated one, made by putting other elements into a structure from the Materials Project or the Crystallography Open Database and relaxing it with the learned potential PET-OMat"}, "values": {"plasma_frequency_eV": 2.23, "rms_fermi_velocity_1e5_m_per_s": 2.7, "resistivity_times_mean_free_path_1e-16_ohm_m2": 28.9, "lowest_plasma_frequency_eV": 2.19, "highest_plasma_frequency_eV": 2.26, "resistivity_times_mean_free_path_along_best_axis_1e-16_ohm_m2": 28.2, "resistivity_times_mean_free_path_along_worst_axis_1e-16_ohm_m2": 29.9}, "ground_state": {"method": "r²SCAN", "program": "dft", "energy_above_hull_meV_per_atom": 14, "magnetic_order": "antiferromagnetic"}, "notes_on_the_results": {"notes": ["The plasma frequency is 2.26 eV along b, 2.23 along a and 2.19 along c, with a root mean square of 2.23. On their own k-mesh, these sums have 0.37 states per eV and atom at the Fermi level.", "The resistivity times λ is 28.2 × 10⁻¹⁶ Ω m² along b, 28.6 along a and 29.9 along c, with a harmonic mean of 28.9.", "The remaining notes are on the crystal's structure and ground state.", "Against the structure on which the magnetic orders were first compared, the lowest one's relaxation strains the crystal by up to 1.1% and shifts atoms by up to 0.05 Å."]}, "run_times": {"this_property": ["r²SCAN single point with band energies, 5 runs (18 atoms, 360 k-points, spin-polarised): from 42 s (bands at 60 k-points) to 2.7 min (bands at 320 k-points) on 16 vCPUs (AMD EPYC), summing to 8.8 min.", "BoltzTraP2, band interpolation and Boltzmann transport, 3 runs (18 atoms): from 3 s (12 bands, 60 irreducible k-points) to 4 s (14 bands, 345 irreducible k-points) on 4 vCPUs (AMD EPYC), summing to 11 s.", "Together these used 2.4 vCPU-hours."]}}